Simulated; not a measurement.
{"property": "XPS core-level shifts at a defect", "host": "silicon", "formula": "Si", "space_group": "Fd-3m", "defect": "Al on a site of Si next to Pt on a site of Si", "symbol": "Al_Si–Pt_Si(+1)", "charge": 1, "series": ["Core-level shifts of Al in silicon"], "method": "Every value is calculated by DFT, and not measured, in the plane-wave PAW program VASP 6.6.1. The cell has 216 sites, on a lattice from r²SCAN in our DFT code, with one mean-value k-point, a cutoff of 320 eV and the PAW files Al_GW, Pt and Si_GW. The start is the lowest state of this charge in an earlier search of many sites, shapes and spins, in r²SCAN and HSE06. Its relaxation is in the meta-GGA r²SCAN, as a closed shell. That state's bonds, charges and core levels are used to choose at most three atoms, within 5.5 Å of the defect. On that structure, r²SCAN, the screened hybrid HSE06 and the GGA PBEsol give each one's binding energy as the difference of two total energies (ΔSCF), without and with a whole core hole. Its electron leaves the cell, the valence electrons relax, and the atoms and the other core electrons are held. The hole has no spin, and there is no spin–orbit coupling. Such an energy holds a constant of the PAW file, so only its shift is given, from a reference in the same supercell. Our own code aligns each cell with the perfect one by its far atoms' core levels, and takes out the potential of a charged defect's images, as Kumagai and Oba's point charges (Phys. Rev. B 89, 195205) in the crystal's calculated static permittivity. The warm-ups start from neutral atoms' density, which in a charged cell draws a harmless warning from VASP's mixer (BRMIX).", "definitions": "A positive shift is to a higher binding energy. It's that between two peaks of one sample, with one Fermi level, in the limit of few defects. A defect that moves the Fermi level also moves all the peaks together, which isn't counted. A charged defect's own potential is counted, with no screening by free carriers or by a nearby defect of the other sign. The initial-state part is from the Kohn–Sham core level in the ground state, and the screening part is the rest, which is negative where the electrons screen the hole better than at the reference. The final state is the one that an SCF with a closed shell reached, and there are no satellites, widths or intensities. Few atoms lie beside a dilute defect, so a shift doesn't show that its peak could be seen. A small v is a vacancy.", "lab_check": "This method missed its lab check, whose mark was a mean miss of 25%. On 36 shifts of a host's atom with one or two known bonds changed, r²SCAN's mean miss was 0.63 eV, or 56% of the measured shifts' mean size (59% in HSE06 and 52% in PBEsol). Of the 34 that were measured at 0.3 eV or more, it gave 33 the right sign and 1 almost no shift, but it gave the smaller shift of Si–H in silicon the wrong sign. All are lines of O, C, Si, Ge or As, so no metal's line was checked, and none was measured at a lone defect in a bulk crystal. They are of the same bond at a surface, at an interface or in a film, where its strain, screening and charge differ. Our shift was too large in 13 of the 14 where our defect was charged (mostly O–H), and too small in 15 of the 22 where it was neutral. On 6 shifts between two forms of a guest, mostly in heavily doped or implanted samples, r²SCAN's mean miss was 2.55 eV (89%), with every sign right. Most of that miss is from two shifts in SiO₂ between forms of opposite charge, which it made about 2.5 times too large.", "known_error": "In our tests in r²SCAN, a cell about twice as large moved 35 shifts at 16 charged defects by a mean 0.02 eV (1.5% of their mean size) and at most 0.08, and 12 shifts at 6 neutral ones by a mean 0.04 eV (6%) and at most 0.15, at a deep defect in silicon. A cutoff of 600 eV with harder PAW files for the light elements moved 20 shifts by a mean 0.01 eV (0.7%). Like atoms' core levels in the perfect cells differ by up to 0.04 eV, and mostly by under 0.01, so a shift of under 0.1 eV means little. Searching 61 defects again, with three times the random moves, found a lower state at 7 of their 183 stable charges (4%).", "notes": ["Of the reference Pt_Si(0): In the search for starts, another spin was too close to this closed shell to tell which is lower.", "With one k-point, atoms that should be alike beside a deep defect in silicon can differ in their places and shifts, and the most shifted of them is the one given. ", "In our tests on a few gas molecules, the frozen core of this PAW file for Al put two Al 2p shifts a mean 0.15 eV (12%) off all-electron ΔSCF's in PySCF.", "In our tests on a few gas molecules, the frozen core of this PAW file for Si made Si 2p shifts about 10% larger than all-electron ΔSCF's in PySCF with bonds to F or Cl, and about 20% with bonds to O."], "lines": [{"line": "Pt 4f", "atom": "Pt1", "which": "the defect's own Pt", "neighbours_in_r²SCAN": "3 Si at 2.35 Å and 1 Al at 2.43 Å", "against": "the line of Pt_Si(0) in the same crystal", "no_value": {"r²SCAN": "With the core hole, the far atoms feel about half of the usual charge or less, by a rough test of ours. So unless a filled defect level is only polarised, the valence band may have given the defect much of an electron, leaving a hole spread over the cell, whose energy this cell can't give."}}, {"line": "Al 2p", "atom": "Al2", "which": "the defect's own Al", "neighbours_in_r²SCAN": "1 Pt at 2.43 Å and 3 Si at 2.44 Å", "against": "the line of Al_Si(-1) in the same crystal", "note": "With the hole the far atoms feel only part of the charge that they do of a hole in the perfect crystal (69% in r²SCAN and 74% in PBEsol). So some charge may have fallen towards that hole, or another final state may lie close by, and this shift is less sure.", "shift_eV": {"r²SCAN": 1.19, "HSE06": 1.29, "PBEsol": 1.09}, "agreement_between_methods": "The three methods agree on the sign. They span 0.20 eV, or 17% of their mean size.", "parts_in_r²SCAN_eV": {"initial_state": 1.23, "screening": -0.04}, "alignment_and_images_included_in_r²SCAN_eV": 0.4, "reference_sites_in_r²SCAN": [{"neighbours": "4 Si at 2.41 to 2.42 Å"}]}, {"line": "Si 2p", "atom": "Si3", "which": "the Si whose bonds the defect changes most, or one of several such, which is on or near a site of its own, 2.4 Å from the nearest part of the defect", "neighbours_in_r²SCAN": "1 Pt at 2.35 Å and 3 Si at 2.36 to 2.37 Å", "against": "the line of Si in the perfect crystal", "no_value": {"r²SCAN": "With the core hole, the far atoms feel about half of the usual charge or less, by a rough test of ours. So unless a filled defect level is only polarised, the valence band may have given the defect much of an electron, leaving a hole spread over the cell, whose energy this cell can't give."}}], "structure_in_r²SCAN": {"shape": "One Pt lies on a 4-fold site of Si, with 3 Si at 2.35 Å and 1 Al at 2.43 Å. One Al lies on a 4-fold site of Si, with 1 Pt at 2.43 Å and 3 Si at 2.44 Å. Those two atoms are 2.43 Å apart.", "largest_force_eV_per_Å": 0.03, "triplet_above_the_closed_shell_at_this_structure_and_k_point_eV": 0.64, "nearest_and_most_shifted_atoms": {"columns": "atom, x, y and z (Å from the defect's middle), and initial-state shift (eV; Al 2p, Pt 4f and Si 2p) from its own site in the perfect crystal, or for one of the defect's own atoms from its reference", "rows": ["Pt1 -0.702 -0.701 0.703 +0.31", "Al2 0.702 0.701 -0.703 +1.23", "Si3 -2.012 -2.015 -0.741 +0.59", "Si4 0.742 -2.015 2.012 +0.59", "Si5 -2.015 0.743 2.015 +0.58", "Si6 2.105 2.104 0.725 -0.14", "Si7 -0.725 2.104 -2.105 -0.13", "Si8 2.105 -0.726 -2.105 -0.13", "Si9 -3.363 -0.652 3.363 +0.28", "Si10 -0.651 -3.364 3.363 +0.28", "Si11 -3.363 -3.364 0.651 +0.28", "Si12 2.090 -0.616 3.366 +0.30", "Si13 -0.616 2.090 3.367 +0.30", "Si14 -3.366 -0.617 -2.090 +0.30", "Si15 -3.368 2.090 0.616 +0.30", "Si16 2.091 -3.369 0.615 +0.29"]}, "references": {"Al_Si(-1)": "One Al lies on a 4-fold site of Si, with 4 Si at 2.41 to 2.42 Å.", "Pt_Si(0)": "One Pt lies on a 4-fold site of Si, with 4 Si at 2.33 to 2.35 Å."}, "primitive_cell_Å": ["0.0000 2.7221 -2.7221", "-2.7221 -2.7221 0.0000", "0.0000 2.7221 2.7221"], "supercell_matrix": [[-3, -6, -3], [-3, 0, 3], [-3, 0, -3]], "nearest_image_Å": 16.3}, "run_times": ["r²SCAN relaxation in VASP, with core levels and a triplet's single point, 3 runs (216 atoms): 602 to 1,397 s each on 16 vCPUs (AMD EPYC, Intel Xeon).", "r²SCAN relaxation of the perfect cell in VASP, with core levels and Bader charges (216 atoms): 466 s on 16 vCPUs (AMD EPYC).", "r²SCAN single point in VASP, and its Bader charges in critic2 (216 atoms): 447 s on 16 vCPUs (Intel Xeon).", "r²SCAN single points without a core hole and with each, in VASP, from a semilocal warm-up, 4 runs (216 atoms): 386 to 861 s each on 16 vCPUs (AMD EPYC, Intel Xeon).", "HSE06 single point without a core hole, in VASP, from a semilocal warm-up, 3 runs (216 atoms): 1,251 to 1,414 s each on 16 vCPUs (AMD EPYC).", "HSE06 single point with a core hole, in VASP, from a semilocal warm-up, 3 runs (216 atoms): 857 to 899 s each on 16 vCPUs (AMD EPYC, Intel Xeon).", "PBEsol single points without a core hole and with each, in VASP, from a semilocal warm-up, 3 runs (216 atoms): 225 to 618 s each on 16 vCPUs (AMD EPYC).", "PBEsol single point without a core hole, in VASP, from a semilocal warm-up (216 atoms): 156 s on 16 vCPUs (AMD EPYC)."]}